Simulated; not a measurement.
{"material": "amorphous Zr₆₄Hf₃₆ oxide", "family": "amorphous high-κ oxides", "design": {"base": "Zr", "second": "Hf", "second_percent": 36, "third": null, "third_percent": 0, "fourth": null, "fourth_percent": 0, "nitrogen": 0}, "nominal_atomic_percent": {"Hf": 12.0, "O": 66.67, "Zr": 21.33}, "method": "One cell of this glass, which learned potentials quenched from the melt and DFT then relaxed. One cell's values scatter about the glass's. Springs kept the hot anions from pairing. So fast a quench leaves more disorder than a real glass has, and the composition may really crystallise or unmix. VASP then calculated the cells in r²SCAN+rVV10 at one k-point, without spin. A cell counts as relaxed if no force is over 0.15 eV/Å. A learned potential proposes how the ions follow a strain or a field, and directions in which it slides are pinned. That can leave one cell's modulus a fifth too high. The moduli are Voigt's averages, an upper bound. Neighbours are counted within 1.32 times the cation's usual distance to its three nearest anions, and their means are over the cations. The mean bond length averages each kind of bond's median. The formation energy is from the elements' crystals and molecules, whose runs had their own cutoff and k-meshes, with no correction. The electrons' responses are plain r²SCAN's. The spectrum is of independent electrons on a finer mesh, with the empty bands raised by HSE06's shift. Tauc's line is fitted where α is 30,000 to 200,000 per cm, and no gap is given where it ends well below the cells' lowest transitions. The index is at 633 nm, from ε∞ in a finite field, with that spectrum's dispersion.", "check_against_measurements": {"summary": "Against measurements on dense films and bulk glasses of oxides and oxynitrides, this method's mean error, and its root-mean-square error in a change, were: density 1% low and 5% (45 cases); Young's modulus 18% low and 21% (29 cases); index 1% high and 3% (34 cases); dielectric constant κ 3% low and 37% (76 cases); Tauc gap 13% low and 23% (31 cases, and 1 with no value). Over amorphous materials of all sorts, they were 1% high and 2% for 50 bond lengths, and 1% high and 13% for 53 coordination numbers. No formation energy or thermal conductivity was compared.", "properties": {"density": {"bar": "met", "least_change_taken_as_resolved": "12%"}, "Young's modulus": {"bar": "missed, with an error in a change of 21% (23% among films), against a bar of 11% and 64% for predicting no change", "least_change_taken_as_resolved": "26%"}, "refractive index": {"bar": "missed, with an error in a change of 4.1% among films, against a bar of 3.5% and 19% for predicting no change", "least_change_taken_as_resolved": "7%"}, "dielectric constant κ": {"bar": "missed, with an error in a change of 37% (45% among films), against a bar of 15% and 90% for predicting no change", "least_change_taken_as_resolved": "57%"}, "Tauc gap": {"bar": "missed, with an error in a change of 23%, against a bar of 9% and 39% for predicting no change", "least_change_taken_as_resolved": "26%"}, "mean bond length": {"bar": "missed, with an error in a change of 2.7% among films, against a bar of 2% and 22% for predicting no change", "least_change_taken_as_resolved": "4%"}, "mean coordination number": {"bar": "missed, with an error in a change of 13% (15% among films), against a bar of 10% and 69% for predicting no change", "least_change_taken_as_resolved": "17%"}}}, "known_limit": "In the comparison with measurements, five of nine films with much La or Zr had a calculated κ of 1.6 to 1.8 times the measured one, though two of LaLuO₃ had a third too little. So a rise in κ that comes from adding either may not be real.", "atoms_in_the_cell": {"Hf": 12, "O": 68, "Zr": 22}, "density_g_per_cm3": 6.892, "youngs_modulus_gpa": 138.522, "mean_coordination": 6.559, "mean_bond_length_angstrom": 2.12, "formation_energy_ev_per_atom": -3.65, "static_dielectric_constant": 22.972, "refractive_index": 2.166, "tauc_gap_ev": 4.893, "bulk_modulus_gpa": 127.907, "shear_modulus_gpa": 52.49, "electronic_dielectric_constant": 4.531, "hse06_gap_between_levels_at_gamma_ev": 4.24, "failures": [], "structure_from_the_learned_potential": {"cubic_cell_side_angstrom": 10.833, "positions_angstrom": {"Hf": [[1.202, 3.194, 6.789], [0.754, 3.485, 2.764], [3.493, 3.464, 4.731], [2.126, 9.386, 0.31], [9.295, 0.62, 5.377], [9.702, 5.799, 1.681], [5.619, 8.13, 9.305], [7.922, 8.53, 1.641], [1.92, 5.244, 0.236], [1.259, 1.831, 10.069], [9.591, 0.616, 1.769], [5.669, 8.349, 3.994]], "O": [[8.019, 1.627, 1.172], [0.344, 0.09, 0.323], [9.108, 9.876, 2.822], [6.845, 8.422, 7.686], [3.839, 5.096, 1.153], [0.595, 3.332, 8.785], [6.193, 4.007, 0.485], [2.122, 1.84, 5.323], [3.262, 2.928, 10.34], [3.458, 5.301, 3.992], [5.45, 10.076, 5.237], [1.779, 5.962, 9.164], [5.984, 6.115, 9.804], [2.296, 7.187, 6.448], [10.586, 4.713, 7.049], [5.708, 10.362, 9.225], [10.458, 9.814, 7.293], [5.311, 3.234, 8.422], [5.051, 0.961, 7.359], [1.149, 5.393, 2.204], [10.238, 2.04, 6.503], [9.296, 7.85, 9.012], [5.411, 1.501, 0.093], [9.468, 5.8, 3.788], [8.176, 9.798, 5.836], [8.67, 6.32, 6.212], [8.657, 10.087, 0.278], [6.757, 5.026, 2.758], [8.189, 10.569, 8.596], [3.697, 8.567, 9.932], [1.533, 9.634, 2.34], [6.001, 6.929, 5.429], [7.613, 3.918, 7.386], [0.817, 4.097, 4.716], [0.186, 10.46, 4.616], [6.394, 8.267, 0.331], [2.585, 10.093, 4.972], [2.251, 7.341, 0.945], [8.682, 1.446, 3.665], [2.78, 0.352, 10.317], [10.776, 5.8, 10.829], [7.436, 7.527, 3.376], [9.959, 7.825, 1.698], [7.607, 3.627, 4.717], [2.795, 2.785, 2.847], [10.275, 1.219, 9.206], [4.405, 7.101, 7.87], [1.226, 7.319, 4.067], [2.449, 1.665, 7.962], [0.992, 8.781, 9.663], [6.436, 9.833, 2.654], [3.8, 7.78, 4.507], [0.102, 7.269, 7.229], [1.075, 3.298, 0.642], [5.741, 2.385, 2.701], [5.235, 4.429, 5.58], [9.592, 3.772, 2.114], [3.825, 0.237, 2.647], [0.385, 1.481, 2.681], [2.832, 4.316, 6.467], [2.489, 9.679, 7.462], [7.721, 2.288, 9.385], [4.691, 1.828, 5.076], [4.855, 7.358, 2.319], [7.524, 1.324, 6.339], [10.095, 8.136, 5.152], [8.914, 4.675, 9.331], [7.991, 6.437, 0.954]], "Zr": [[4.071, 6.287, 5.939], [8.9, 8.206, 6.971], [2.527, 7.716, 8.442], [10.69, 6.003, 5.402], [7.437, 5.674, 4.652], [6.654, 10.411, 7.152], [1.096, 8.953, 6.058], [3.293, 0.458, 6.424], [5.944, 6.1, 1.111], [7.675, 3.139, 2.753], [4.273, 1.418, 9.27], [5.501, 0.544, 3.533], [7.236, 0.598, 10.302], [2.884, 6.822, 2.858], [4.47, 3.077, 1.159], [6.175, 2.873, 6.513], [10.75, 8.712, 3.288], [9.369, 2.899, 8.244], [10.063, 9.969, 9.39], [6.81, 4.297, 9.322], [10.387, 6.039, 8.849], [2.009, 0.51, 3.488]]}}, "structure_relaxed_by_dft": {"cubic_cell_side_angstrom": 10.806, "positions_angstrom": {"Hf": [[1.216, 3.172, 6.803], [0.719, 3.469, 2.788], [3.455, 3.446, 4.71], [2.113, 9.34, 0.29], [9.275, 0.608, 5.385], [9.728, 5.811, 1.685], [5.544, 8.112, 9.262], [7.911, 8.518, 1.622], [1.925, 5.038, 0.167], [1.207, 1.779, 10.041], [9.545, 0.624, 1.782], [5.686, 8.303, 4.009]], "O": [[7.952, 1.63, 1.183], [0.318, 0.068, 0.328], [9.1, 9.845, 2.826], [6.791, 8.399, 7.647], [3.803, 5.097, 1.164], [0.565, 3.295, 8.781], [6.166, 4.006, 0.503], [2.116, 1.82, 5.316], [3.176, 3.016, 10.332], [3.452, 5.262, 3.957], [5.432, 10.053, 5.233], [1.77, 5.897, 9.13], [5.924, 6.106, 9.761], [2.182, 7.073, 6.303], [10.654, 4.758, 7.057], [5.631, 10.347, 9.199], [10.384, 9.881, 7.262], [5.269, 3.252, 8.405], [5.057, 0.994, 7.341], [1.193, 5.313, 2.125], [10.221, 2.062, 6.474], [9.222, 7.85, 9.026], [5.345, 1.518, 0.112], [9.586, 5.836, 3.81], [8.142, 9.759, 5.8], [8.759, 6.327, 6.264], [8.616, 10.083, 0.307], [6.821, 5.048, 2.761], [8.127, 10.505, 8.607], [3.629, 8.522, 9.856], [1.528, 9.641, 2.322], [6.033, 6.848, 5.395], [7.574, 3.938, 7.371], [0.892, 4.085, 4.719], [0.194, 10.445, 4.613], [6.377, 8.253, 0.296], [2.601, 10.072, 4.938], [2.243, 7.359, 0.927], [8.599, 1.421, 3.674], [2.764, 0.375, 10.296], [10.77, 5.718, 10.792], [7.489, 7.523, 3.376], [9.962, 7.828, 1.661], [7.592, 3.651, 4.728], [2.76, 2.744, 2.818], [10.181, 1.203, 9.201], [4.328, 7.095, 7.784], [1.255, 7.267, 3.923], [2.446, 1.654, 7.941], [0.956, 8.753, 9.624], [6.436, 9.789, 2.645], [3.818, 7.748, 4.477], [0.171, 7.367, 7.343], [0.982, 3.183, 0.659], [5.687, 2.431, 2.739], [5.16, 4.36, 5.571], [9.553, 3.785, 2.151], [3.85, 0.247, 2.62], [0.345, 1.471, 2.728], [2.826, 4.307, 6.466], [2.499, 9.643, 7.429], [7.653, 2.267, 9.354], [4.661, 1.789, 5.056], [4.909, 7.325, 2.313], [7.564, 1.334, 6.397], [10.159, 8.12, 5.183], [8.872, 4.648, 9.315], [8.005, 6.439, 0.939]], "Zr": [[4.055, 6.235, 5.883], [8.879, 8.209, 6.976], [2.428, 7.644, 8.362], [0.062, 6.063, 5.45], [7.578, 5.706, 4.646], [6.629, 10.388, 7.143], [1.085, 9.042, 6.056], [3.331, 0.463, 6.37], [5.971, 6.087, 1.102], [7.641, 3.146, 2.754], [4.231, 1.463, 9.233], [5.521, 0.543, 3.517], [7.172, 0.59, 10.291], [2.916, 6.772, 2.764], [4.437, 3.069, 1.192], [6.156, 2.873, 6.488], [10.755, 8.681, 3.276], [9.305, 2.866, 8.209], [10.004, 9.922, 9.398], [6.776, 4.297, 9.304], [10.34, 6.025, 8.843], [2.018, 0.518, 3.449]]}}, "run_times": ["melt and quench on the learned potential PET-MAD-S 1.6 (with VASP's single points, to correct its pressure), 6 runs (99 to 102 atoms): 7,569 to 9,077 s each on 4 vCPUs (AMD EPYC).", "r²SCAN+rVV10 relaxation in VASP, 6 runs (99 to 102 atoms): 286 to 651 s each on 16 vCPUs (AMD EPYC, Intel Xeon).", "r²SCAN response to a field in VASP, 4 runs (99 to 102 atoms): 992 to 2,380 s each on 16 vCPUs (AMD EPYC, Intel Xeon).", "r²SCAN+rVV10 force constants in VASP, 4 runs (99 to 102 atoms): 413 to 962 s each on 16 vCPUs (AMD EPYC, Intel Xeon).", "r²SCAN+rVV10 elastic constants in VASP, 5 runs (99 to 102 atoms): 811 to 1,618 s each on 16 vCPUs (AMD EPYC, Intel Xeon).", "HSE06 levels in VASP, 4 runs (99 to 102 atoms): 252 to 355 s each on 16 vCPUs (AMD EPYC).", "r²SCAN optical spectrum in VASP, 4 runs (99 to 102 atoms): 704 to 1,139 s each on 16 vCPUs (AMD EPYC, Intel Xeon).", "r²SCAN+rVV10 elastic constants in VASP, with no result: 866 s on 16 vCPUs (Intel Xeon)."]}